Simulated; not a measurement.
{"formula": "NaNiMnSe3", "space_group": "P2_1/m", "property": "band gap", "method": {"name": "HSE06, without phonons or spin–orbit coupling", "program": "dft", "known_error": "In our tests HSE06 left no gap in two magnets that are measured to have one of about 1 eV or more."}, "notes": ["The calculation keeps the crystal's symmetry, so it could miss a gap that needs orbitals or charges to order, or atoms to pair.", "The remaining notes are on the crystal's structure and ground state.", "Without a U, r²SCAN can turn an insulating sulfide or selenide with moments into a metal, as r²SCAN did GaV₄S₈ in our tests, though most such metals had no gap in HSE06 either.", "r²SCAN can give a metal moments that are too large, or that the real one lacks, and can choose the wrong order."], "structure": {"cell": {"a": 7.824, "b": 3.709, "c": 9.064, "beta": 105.95}, "sites": [["Na", "2e", 0.2122, 0.25, 0.2565], ["Ni", "2e", 0.0752, 0.25, 0.5912], ["Mn", "2e", 0.6723, 0.25, 0.1541], ["Se", "2e", 0.11, 0.25, 0.857], ["Se", "2e", 0.554, 0.25, 0.8535], ["Se", "2e", 0.7619, 0.25, 0.4568]], "relaxed_in": "r²SCAN", "starting_structure": "a calculated one from the Alexandria database"}, "values": {"band_gap_eV": 0.0}, "ground_state": {"method": "r²SCAN", "program": "dft", "energy_above_hull_meV_per_atom": 72, "band_gap_eV": 0.0, "magnetic_order": "ferrimagnetic"}, "notes_on_the_results": {"notes": ["It isn't counted as a half-metal in HSE06: the minority spin has a gap of 2.07 eV, but the Fermi level lies at or beyond its lower edge."]}, "run_times": {"this_property": ["HSE06 single point with band energies, 2 runs (12 atoms, 70 k-points, bands at 14 k-points, spin-polarised): 3.3 to 4.0 min each on 16 vCPUs (Intel Xeon).", "PBEsol+U single point, 2 runs (12 atoms, 12 k-points, spin-polarised): 14 to 15 s each on 4 vCPUs (Intel Xeon).", "PBEsol+U search for the lowest filling of the orbitals (12 atoms, 12 k-points, spin-polarised, light settings): 1.8 min on 4 vCPUs (Intel Xeon).", "Together these used 2.1 vCPU-hours."]}}